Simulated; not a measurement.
{"formula": "Rb3Bi2Br3Cl6", "space_group": "P321", "property": "electric field gradients and quadrupole couplings", "method": {"name": "r²SCAN+rVV10", "program": "dft", "known_error": "In our tests on 74 crystals, 83 quadrupole couplings of various elements lay typically 10% from the measured ones, and within 25% four times in five, though small ones can be far off."}, "notes": ["The gradients are for atoms at rest. Vzz is the tensor's principal value of largest size. A coupling is the size of eQVzz/h, for the isotope's tabulated quadrupole moment Q (Stone, IAEA, INDC(NDS)-0833, 2021, and for Bi arXiv:2503.19488). A site's number counts its element's sites in the structure's order. The gradients are calculated with harder PAW data than usual, which can change the gradients at elements other than Bi by about a tenth.", "Spin–orbit coupling is left out, which can move the gradients at and beside Bi. In our tests it moved some heavy elements' by next to nothing, and Bi's in Bi₂Se₃ by over half.", "The remaining notes are on the crystal's structure and ground state.", "Without spin–orbit coupling, the gap in r²SCAN+rVV10 of a compound of Pb, Bi or Po can be far wider than the real one, as it is in PbTe and Bi₂Te₃.", "With spin–orbit coupling a gap in r²SCAN+rVV10 is usually too narrow, so it needn't be nearer the real one than the gap without."], "caution": "The crystal's structure or ground state is in some doubt; see the notes after the results.", "values": {"sites": {"Rb1": {"Vzz_1e21_V_per_m2": 2.15, "asymmetry": 0.0, "isotope": "87Rb", "quadrupole_coupling_size_MHz": 6.95, "highest_NQR_line_MHz": 3.48}, "Rb2": {"Vzz_1e21_V_per_m2": 0.57, "asymmetry": 0.0, "isotope": "87Rb", "quadrupole_coupling_size_MHz": 1.82, "highest_NQR_line_MHz": 0.912}, "Bi": {"Vzz_1e21_V_per_m2": -5.13, "asymmetry": 0.0, "Vzz_axis": "along c", "isotope": "209Bi", "quadrupole_coupling_size_MHz": 52.3, "highest_NQR_line_MHz": 8.72}, "Br": {"Vzz_1e21_V_per_m2": 21.3, "asymmetry": 0.07, "isotope": "79Br", "quadrupole_coupling_size_MHz": 159, "highest_NQR_line_MHz": 79.7}, "Cl": {"Vzz_1e21_V_per_m2": 11.3, "asymmetry": 0.07, "isotope": "35Cl", "quadrupole_coupling_size_MHz": 22.3, "highest_NQR_line_MHz": 11.2}}}, "structure": {"cell": {"a": 7.655, "c": 9.522}, "sites": [["Rb", "1a", 0, 0, 0], ["Rb", "2d", "1/3", "2/3", 0.3529], ["Bi", "2d", "1/3", "2/3", 0.7996], ["Br", "3e", 0.4458, 0, 0], ["Cl", "6g", 0.1385, 0.7994, 0.6548]], "relaxed_in": "r²SCAN+rVV10", "starting_structure": "a calculated one, made by putting other elements into a structure from the Materials Project or the Crystallography Open Database and relaxing it with the learned potential PET-OMat"}, "ground_state": {"method": "r²SCAN+rVV10", "program": "dft", "energy_above_hull_meV_per_atom": 51, "magnetic_order": "none"}, "notes_on_the_results": {"notes": ["By Löwdin's projections, Bi's p orbital along the axis of Vzz holds 0.67 electrons, and the two across it 0.64 each on average. These counts move charge from anions to cations, so they compare only between sites with like neighbours, and to about 0.03 electron. In our tests an imbalance of under 0.2 electron followed the gradient poorly.", "The remaining notes are on the crystal's structure and ground state.", "The crystal's relaxation moved far from the starting structure."]}, "run_times": {"this_property": ["r²SCAN+rVV10 single point with electric field gradients (14 atoms, 100 k-points, 800 eV cutoff): 81 s on 4 vCPUs (Intel Xeon).", "r²SCAN+rVV10 single point (14 atoms, 100 k-points): 32 s on 4 vCPUs (Intel Xeon).", "Together these used 7.5 vCPU-minutes."]}}